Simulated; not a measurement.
{"formula": "SrCaSn2O6", "space_group": "Pmn2_1", "property": "vacancy", "of": {"defect": "Sn vacancy", "charge": 0}, "method": {"name": "r²SCAN supercell, relaxed in a fixed cell", "program": "dft", "known_error": "In 25 pure metals the vacancy's energy was 0.3 eV from the measured one on average and up to 1.1 eV off, and five vacancies other than O's in compounds with a gap were 0.2 to 1.1 eV too low; no alloy or metallic compound was checked, and of magnetic compounds only two oxides, whose O vacancies were 0.3 and 0.9 eV too high."}, "notes": ["It is in a supercell of 80 atoms that repeats every 11.2 Å.", "In the compound the chemical potential of Sn is at most its element's, and wherever it is lower, the vacancy costs less by as much.", "Only the neutral defect was calculated, though in a crystal with a gap a charged one may cost less.", "The values leave out spin–orbit coupling.", "The remaining notes are on the crystal's structure and ground state.", "The gap in r²SCAN is typically 20 to 30% too narrow, by our tests."], "caution": "Some of these results are doubtful; see the notes after them.", "structure": {"cell": {"a": 7.989, "b": 5.718, "c": 5.622}, "sites": [["Sr", "2a", 0, 0.218, 0], ["Ca", "2a", 0, 0.698, 0.4785], ["Sn", "4b", 0.2493, 0.7526, 0.9925], ["O", "2a", 0, 0.2821, 0.5675], ["O", "2a", 0, 0.7719, 0.8938], ["O", "4b", 0.2009, 0.9524, 0.2926], ["O", "4b", 0.2068, 0.4676, 0.2087]], "relaxed_in": "r²SCAN", "starting_structure": "a calculated one from the Open Quantum Materials Database"}, "values": {"formation_energy_with_its_atom_put_in_its_element_eV": 10.51, "element_as": "grey Sn (space group Fd-3m)", "change_of_net_moment_muB": 0.0}, "ground_state": {"method": "r²SCAN", "program": "dft", "energy_above_hull_meV_per_atom": 10, "magnetic_order": "none"}, "notes_on_the_results": {"notes": ["Those differ slightly, which adds to the error of any difference between the runs, and can by itself fail a check.", "With no atom moved, it would take 14.39 eV in a run without spin, and perhaps far less with spin.", "Relaxing moves the nearest atoms: 6 O by between 0.65 Å inwards and 0.21 Å outwards. That counts only the distance from the site, and the whole move is up to 1.70 Å. The distances that shorten by 0.4 Å or more, to under 3.6 Å, are 1 Ca–Sr from 4.01 to 3.59 Å, 2 O–O from 2.84 to 1.46 Å, 1 Ca–O from 3.38 to 2.83 Å, 1 O–Sr from 4.93 to 3.24 Å, 1 Ca–O from 3.58 to 3.07 Å, 1 O–Sn from 4.11 to 3.34 Å and 4 more, which may include new bonds.", "The crystal's gap in r²SCAN is 2.91 eV, and the vacancy leaves 8.0 electrons in it, about 0.5 eV above the valence band. Further filled levels lie up to about 0.2 eV above the valence band.", "A learned potential (PET-OMat) gave DFT its first guess. It also pushed the atoms around this vacancy to look for other minima, and the lowest that it reached in that way led DFT to a higher form. Ten further starting structures for DFT had a new bond or two between the vacancy's anions, or one anion moved into the empty site. One of the first kind gave the lowest form. Also relaxed: the same site from a starting structure with an anion in the empty site, 0.11 eV higher (its largest move is O's 1.83 Å, its shortest new contact is O–O at 1.43 Å and its highest filled level lies about 0.6 eV above the valence band); the same site from a pushed guess, 0.20 eV higher (its largest move is O's 1.67 Å, its shortest new contact is O–O at 1.46 Å and its highest filled level lies about 0.5 eV above the valence band); the same site from a starting structure with bonded anions, 0.40 eV higher (its largest move is O's 1.64 Å, its shortest new contact is O–O at 1.45 Å and its highest filled level lies about 0.5 eV above the valence band); the same site from a starting structure with bonded anions, 0.45 eV higher; the same site from a starting structure with an anion in the empty site, 0.56 eV higher; the same site from a starting structure with an anion in the empty site, 0.58 eV higher; the same site from a starting structure with bonded anions, 0.89 eV higher; the same site from a starting structure with bonded anions, 1.19 eV higher; the same site from the undistorted crystal, 1.20 eV higher."]}, "run_times": {"this_property": ["The learned potential PET-OMat, relaxations of a supercell with a vacancy (79 atoms, 1 defect position): 69 s on 16 vCPUs (Intel Xeon).", "r²SCAN relaxation in a fixed cell, 14 runs (8 k-points): from 33 s (79 atoms, 6 steps) to 2.6 min (79 atoms, spin-polarised, 10 steps) on 16 vCPUs, summing to 18 min.", "r²SCAN single point, 27 runs (79 atoms): from 23 s (8 k-points) to 60 s (8 k-points, spin-polarised) on 16 vCPUs (AMD EPYC), summing to 18 min.", "r²SCAN single point, 2 runs (20 atoms): 16 s (32 k-points) and 18 s (64 k-points) on 4 vCPUs (AMD EPYC).", "r²SCAN single point (79 atoms, 8 k-points, spin-polarised): 2.8 min on 16 vCPUs (AMD EPYC).", "Together these used 11 vCPU-hours.", "Its runs, timed or not, include those on the perfect crystal, but not any shared ones behind its element's energy."]}}